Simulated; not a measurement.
{"formula": "CsKTl2Cl4", "space_group": "P2/m", "property": "orbital make-up of the electronic states", "method": {"name": "r²SCAN+rVV10, with Löwdin's projections of the states", "program": "our DFT code", "known_error": "In our tests on 61 crystals, our DFT code and VASP agreed within 0.05 eV on a centre and 1 point on a share nine times in ten, but another choice of orbitals often changes a share by 10 to 60% of itself, and typically moves a centre by 0.1 eV, or by 0.3 for an early metal's d and 0.7 for a metal's p."}, "notes": ["Our DFT code projects the states on free atoms' orbitals, made orthogonal by Löwdin's method, and our own script averages over energy, so counts and shares are approximate.", "A shell's centre is the mean energy of the middle 80% of its filled states, over all its element's atoms, and its marks are the means around their 10% and 90% points. Its count includes its share of the bonds, so a formally empty shell has one too.", "Energies are from the valence-band top, and states are counted down to −17 eV. A shell may have gaps between its marks, so its centre is a mean and needn't be a level. Weight in a distant band can pull a mark far out, and the centre too.", "The shares of the highest filled and the lowest empty state are means over any states that are degenerate with them. Those within 0.3 eV can differ, since a flatter band nearby can outweigh that state.", "The rest of the states lies in shells that aren't named, such as most elements' outer s, or in no orbital, as between the atoms. Most metals' empty p shells aren't projected on, so their neighbours' counts and shares take in part of that weight.", "The empty d shell of Cs isn't projected on, so the other atoms' shares take in part of that weight.", "These states are calculated without spin–orbit coupling, which would split Cs 5p and Tl 6p.", "The remaining notes are on the crystal's structure and ground state.", "Without spin–orbit coupling, the gap in r²SCAN+rVV10 of a halide of Tl or Pb is typically about 10% too narrow.", "With spin–orbit coupling a gap in r²SCAN+rVV10 is usually too narrow, so it needn't be nearer the real one than the gap without."], "structure": {"cell": {"a": 7.915, "b": 4.579, "c": 7.992, "beta": 109.39}, "sites": [["Cs", "1a", 0, 0, 0], ["K", "1f", 0, 0.5, 0.5], ["Tl", "1e", 0.5, 0.5, 0], ["Tl", "1g", 0.5, 0, 0.5], ["Cl", "2m", 0.2512, 0, 0.7379], ["Cl", "2n", 0.261, 0.5, 0.2676]], "relaxed_in": "r²SCAN+rVV10", "starting_structure": "a calculated one from the Alexandria database"}, "values": {"filled_shells": {"Cs 5p": {"electrons_per_atom": 6.0, "centre_eV": -6.86, "lower_mark_eV": -7.0, "upper_mark_eV": -6.3}, "K 3p": {"electrons_per_atom": 6.0, "centre_eV": -12.35, "lower_mark_eV": -12.4, "upper_mark_eV": -12.3}, "Tl 6s": {"electrons_per_atom": 1.9, "centre_eV": -3.29, "lower_mark_eV": -4.4, "upper_mark_eV": -0.2}, "Tl 6p": {"electrons_per_atom": 0.7, "centre_eV": null, "lower_mark_eV": null, "upper_mark_eV": -1.7}, "Cl 3p": {"electrons_per_atom": 5.6, "centre_eV": -1.71, "lower_mark_eV": -2.8, "upper_mark_eV": -0.9}}, "shares_within_0.3_eV_of_the_valence_band_top_percent": {"Cl 3p": 63, "Tl 6s": 33, "the rest": 3}, "shares_within_0.3_eV_of_the_conduction_band_bottom_percent": {"Tl 6p": 66, "Cl 3p": 3, "the rest": 31}, "shares_of_the_highest_filled_state_percent": {"Cl 3p": 65, "Tl 6s": 33, "the rest": 3}, "shares_of_the_lowest_empty_state_percent": {"Tl 6p": 63, "Cl 3p": 1, "the rest": 36}}, "ground_state": {"method": "r²SCAN+rVV10", "program": "our DFT code", "energy_above_hull_meV_per_atom": 49, "magnetic_order": "none"}, "notes_on_the_results": {"notes": ["Part of Tl 6p lies far down, among the s bands, which pull its lower mark down to −14.0 eV, and can pull its centre too, which comes out at −4.18 eV, so neither is given as a value.", "The highest energy at which Cs 5p holds most of the states is −6.67 eV, and the next band begins 2.20 eV above that. The highest energy at which K 3p holds most of the states is −12.27 eV, and the next band begins 2.15 eV above that."]}, "run_times": {"this_property": ["Our DFT code, r²SCAN+rVV10 single point with density of states (8 atoms, 96 k-points, 768-point k-mesh for the density of states): 33 s on 16 vCPUs (Intel Xeon)."]}}